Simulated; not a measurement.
{"formula": "ZnGaAlTe4", "space_group": "I-4", "property": "phonon spectrum", "method": {"name": "harmonic phonons by finite displacements in r²SCAN+rVV10", "program": "The DFT code for the forces and phonopy 4.13 for the interpolation, with our own scripts for the force constants and sums", "known_error": "In our tests of r²SCAN on insulators without moments, the highest optical frequency at Γ, without any longitudinal shift, was typically 1.3% from the measured one (91 crystals) and the entropy at 298 K 1.2% (62), with nine in ten within about 6 and 4%, but one soft polar mode was 30% too low."}, "notes": ["The force constants are from frozen waves at 4 distinct wavevectors, on a superlattice that is at least 11 Å across.", "The LO–TO splitting is from Born charges and ε∞ found by perturbation theory with r²SCAN.", "The optical frequencies at Γ are without the shift of the longitudinal modes.", "The sums over the modes are given whether or not the crystal survives to each temperature, and leave out anharmonicity and thermal expansion.", "An instability between the calculated wavevectors could be missed, as could a weak one to a uniform strain.", "The Debye temperature is that of a Debye spectrum with the same mean frequency, and can lie far from the usual one, which rests on the sound waves.", "The dispersion's lines are in the reciprocal axes of the conventional cell, and run from Γ up to the wave that doubles the primitive cell. A point with * is interpolated, which is least sure for the lowest branches, and can make a real mode imaginary. At ζ = 0 the longitudinal modes have their shift for that direction.", "Wavevectors q are in the reciprocal axes of the conventional cell.", "The values leave out spin–orbit coupling.", "The remaining notes are on the crystal's structure and ground state.", "The gap in r²SCAN+rVV10 is typically 20 to 30% too narrow, by our tests.", "With spin–orbit coupling a gap in r²SCAN+rVV10 is usually too narrow, so it needn't be nearer the real one than the gap without."], "values": {"has_imaginary_modes": false, "highest_frequency_cm-1": 334, "optical_frequencies_at_gamma_cm-1": [62, 62, 82, 83, 83, 96, 105, 134, 146, 167, 167, 182, 188, 206, 206, 300, 300, 324], "highest_longitudinal_frequency_at_gamma_cm-1": 334, "frequencies_at_zone_boundary_cm-1": {"q = (1/2, 1/2, 0)": [36, 45, 45, 51, 57, 58, 77, 83, 98, 123, 136, 143, 167, 169, 183, 190, 209, 213, 303, 313, 326], "q = (1/2, 0, 1/2)": [43, 52, 57, 65, 67, 71, 78, 87, 93, 111, 120, 136, 173, 173, 175, 186, 210, 214, 305, 310, 316], "q = (0, 0, 1)": [51, 51, 54, 54, 61, 70, 70, 77, 78, 106, 132, 148, 167, 167, 184, 199, 209, 209, 311, 311, 333]}, "dispersion_cm-1": {"(ζ, 0, 0)": {"ζ = 0": [0, 0, 0, 62, 63, 82, 83, 83, 96, 105, 134, 146, 167, 173, 182, 188, 206, 214, 300, 314, 324], "ζ = 1/4*": [29, 33, 41, 62, 69, 71, 81, 86, 94, 106, 130, 142, 169, 174, 180, 185, 208, 214, 302, 314, 318], "ζ = 1/2*": [46, 49, 54, 60, 71, 76, 82, 84, 90, 111, 122, 135, 173, 173, 175, 186, 210, 214, 305, 312, 314], "ζ = 3/4*": [49, 52, 56, 61, 65, 71, 76, 78, 83, 110, 129, 139, 169, 172, 180, 193, 210, 212, 308, 312, 323], "ζ = 1": [51, 51, 54, 54, 61, 70, 70, 77, 78, 106, 132, 148, 167, 167, 184, 199, 209, 209, 311, 311, 333]}, "(ζ, ζ, 0)": {"ζ = 0": [0, 0, 0, 62, 63, 82, 83, 83, 96, 105, 134, 146, 167, 173, 182, 188, 206, 214, 300, 314, 324], "ζ = 1/8*": [18, 24, 33, 62, 66, 74, 81, 86, 95, 106, 132, 144, 167, 174, 181, 187, 207, 214, 302, 314, 321], "ζ = 1/4*": [32, 46, 53, 59, 61, 67, 78, 83, 94, 110, 133, 141, 168, 176, 178, 186, 209, 213, 305, 312, 318], "ζ = 3/8*": [39, 49, 52, 54, 58, 63, 70, 86, 96, 118, 137, 141, 168, 172, 181, 188, 210, 213, 304, 312, 322], "ζ = 1/2": [36, 45, 45, 51, 57, 58, 77, 83, 98, 123, 136, 143, 167, 169, 183, 190, 209, 213, 303, 313, 326]}, "(0, 0, ζ)": {"ζ = 0": [0, 0, 0, 62, 62, 82, 83, 83, 98, 105, 134, 146, 167, 167, 186, 200, 206, 206, 300, 300, 334], "ζ = 1/4*": [16, 16, 24, 62, 62, 79, 81, 81, 94, 108, 136, 144, 167, 167, 186, 200, 207, 207, 302, 302, 334], "ζ = 1/2*": [31, 31, 47, 61, 61, 73, 77, 77, 87, 110, 136, 143, 167, 167, 186, 199, 208, 208, 305, 305, 334], "ζ = 3/4*": [43, 43, 58, 58, 61, 71, 72, 72, 81, 109, 133, 147, 167, 167, 184, 199, 209, 209, 309, 309, 333], "ζ = 1": [51, 51, 54, 54, 61, 70, 70, 77, 78, 106, 132, 148, 167, 167, 184, 199, 209, 209, 311, 311, 333]}}, "density_of_states": {"bin_width_cm-1": 20, "percent_of_modes": [0, 3, 14, 17, 8, 4, 9, 1, 12, 7, 10, 0, 0, 0, 0, 11, 3]}, "mean_frequency_cm-1": 144, "mean_frequency_by_element_cm-1": {"Zn": 136, "Ga": 162, "Al": 283, "Te": 107}, "debye_temperature_of_the_mean_frequency_K": 277, "widest_gap_cm-1": 86, "branch_groups": [{"branches": 12, "range_cm-1": [0, 148], "kinetic_energy_percent": {"Te": 80}}, {"branches": 4, "range_cm-1": [167, 200], "kinetic_energy_percent": {"Zn": 46, "Te": 37, "Ga": 16}}, {"branches": 2, "range_cm-1": [206, 214], "kinetic_energy_percent": {"Ga": 69, "Te": 29}}, {"branches": 3, "range_cm-1": [300, 334], "kinetic_energy_percent": {"Al": 87, "Te": 11}}], "zero_point_energy_meV_per_atom": 26.9, "vibrational_free_energy_meV_per_atom": {"50 K": 26, "100 K": 20, "200 K": -5, "298 K": -41, "600 K": -194, "1000 K": -456}, "vibrational_entropy_J_per_K_mol_atoms": {"50 K": 6.7, "100 K": 16.3, "200 K": 30.3, "298 K": 39.5, "600 K": 56.5, "1000 K": 69.1}, "isochoric_heat_capacity_J_per_K_mol_atoms": {"50 K": 10.3, "100 K": 17.4, "200 K": 22.3, "298 K": 23.7, "600 K": 24.6, "1000 K": 24.8}, "isochoric_specific_heat_at_298_K_J_per_g_K": 0.246, "mean_on_site_force_constant_N_per_m": {"Zn": 83, "Ga": 127, "Al": 137, "Te": 114}, "rms_displacement_along_one_axis_at_298_K_Å": {"Zn": 0.123, "Ga": 0.114, "Al": 0.109, "Te": 0.108}, "rms_displacement_along_one_axis_at_0_K_Å": {"Zn": 0.05, "Ga": 0.046, "Al": 0.054, "Te": 0.041}, "rms_displacement_by_axis_at_298_K_Å": {"Zn": {"c": 0.125, "perpendicular to c": 0.122}, "Ga": {"c": 0.106, "perpendicular to c": 0.118}, "Al": {"c": 0.11, "perpendicular to c": 0.108}, "Te": {"c": 0.107, "perpendicular to c": 0.109}}}, "structure": {"cell": {"a": 5.985, "c": 11.837}, "sites": [["Zn", "2a", 0, 0, 0], ["Ga", "2c", 0, 0.5, 0.25], ["Al", "2b", 0, 0, 0.5], ["Te", "8g", 0.2341, 0.263, 0.6328]], "relaxed_in": "r²SCAN+rVV10", "starting_structure": "a calculated one from the Open Quantum Materials Database"}, "ground_state": {"method": "r²SCAN+rVV10", "program": "dft", "energy_above_hull_meV_per_atom": 1, "magnetic_order": "none"}, "notes_on_the_results": {"notes": ["The zone's boundary is listed only where a wave doubles the cell. The softest mode there has 71% of its kinetic energy on Te, 15% on Ga and 11% on Zn."]}, "run_times": {"this_property": ["r²SCAN+rVV10 single point, 13 runs (7 atoms, 128 k-points): 14 to 28 s each on 4 vCPUs (AMD EPYC), summing to 5.2 min.", "r²SCAN+rVV10 single point, 38 runs (14 atoms, 64 k-points): 12 to 21 s each on 16 vCPUs, summing to 11 min.", "r²SCAN DFPT permittivity and Born charges with their ground state (7 atoms, 75 k-points, 7×7×7 k-mesh for the density and further k-points of its own for the field's response): 31 s on 16 vCPUs (AMD EPYC).", "phonopy, phonon spectrum and thermal properties from given force constants (7 atoms): 3 s on 4 vCPUs (AMD EPYC).", "phonopy, phonon density of states from given force constants (7 atoms): 1 s on 4 vCPUs (AMD EPYC).", "phonopy, phonon dispersion from given force constants (7 atoms): 2 s on 4 vCPUs (AMD EPYC).", "Together these used 3.4 vCPU-hours."]}}